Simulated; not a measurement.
{"formula": "ZnC2S2O6F6", "space_group": "R-3", "property": "electric field gradients and quadrupole couplings", "method": {"name": "r²SCAN+rVV10", "program": "dft", "known_error": "In our tests on 74 crystals, 83 quadrupole couplings of various elements lay typically 10% from the measured ones, and within 25% four times in five, though small ones can be far off."}, "notes": ["The gradients are for atoms at rest. Vzz is the tensor's principal value of largest size. A coupling is the size of eQVzz/h, for the isotope's tabulated quadrupole moment Q (Stone, IAEA, INDC(NDS)-0833, 2021).", "The remaining notes are on the crystal's structure and ground state.", "The gap in r²SCAN+rVV10 is typically 20 to 30% too narrow, by our tests."], "values": {"sites": {"Zn": {"Vzz_1e21_V_per_m2": -0.95, "asymmetry": 0.0, "Vzz_axis": "along c", "isotope": "67Zn", "quadrupole_coupling_size_MHz": 2.81, "highest_NQR_line_MHz": 0.843}, "C": {"Vzz_1e21_V_per_m2": -3.07, "asymmetry": 0.0}, "S": {"Vzz_1e21_V_per_m2": -0.97, "asymmetry": 0.0, "isotope": "33S", "quadrupole_coupling_size_MHz": 1.63, "highest_NQR_line_MHz": 0.814}, "O": {"Vzz_1e21_V_per_m2": 12.9, "asymmetry": 0.24, "isotope": "17O", "quadrupole_coupling_size_MHz": 7.97, "highest_NQR_line_MHz": 2.37}, "F": {"Vzz_1e21_V_per_m2": 27.7, "asymmetry": 0.02}}}, "structure": {"cell": {"a": 4.868, "c": 30.664}, "sites": [["Zn", "3a", 0, 0, 0], ["C", "6c", 0, 0, 0.2212], ["S", "6c", 0, 0, 0.2814], ["O", "18f", 0.0311, 0.39, 0.3738], ["F", "18f", 0.0212, 0.2675, 0.2068]], "relaxed_in": "r²SCAN+rVV10", "starting_structure": "a calculated one from the Materials Cloud three-dimensional crystals database, as copied in the data set Massive Atomic Diversity"}, "ground_state": {"method": "r²SCAN+rVV10", "program": "dft", "energy_above_hull_meV_per_atom": 127, "magnetic_order": "none"}, "run_times": {"this_property": ["r²SCAN+rVV10 single point with electric field gradients (17 atoms, 242 k-points): 8 s on 16 vCPUs (AMD EPYC)."]}}